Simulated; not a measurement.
{"material": "Ag(111) on TiO₂(101) (rutile structure)", "family": "metal films on oxides and halides", "design": {"metal": "Ag(111)", "substrate": "TiO2(101)"}, "interface": "Ag(111) on TiO₂(101) (rutile structure)", "metal_structure": "fcc", "model": "A clean film on a clean face, at 0 K. It is strained to a common cell with at least six of its atoms to a layer, and never to a smaller one or a multiple of that, even where the two lattices match, so it usually meets the face at many different sites. The work of adhesion is the work to part them, or twice the metal's surface energy if that is less. The contact angle follows from it by the Young–Dupré equation.", "method": "r²SCAN+rVV10 with PAW at 450 eV, in the DFT code. The learned potential PET-MAD searched for the face's reconstruction and the film's placing, and DFT relaxed the lowest that it found, with the ceramic's lower half held and the film's outer layers rigid. There is no dipole correction. Each material's crystal and surface energy, and an insulator's band edges, were calculated once beforehand, and aren't among this design's timed runs.", "check_against_measurements": {"summary": "The work of adhesion was compared with published wetting, mostly read at second hand (Harding 1970, Ogino 1973, Li 1992, Gladkikh 2015, and others). Nearly all is of liquid drops, whose works were divided by 0.78, the median ratio of the liquids' measured tensions to the calculated surface energies. On 46 pairs, changes were 0.73 J/m² off, against 0.84 for predicting none, but changes of substrate alone were no better than predicting none, and Fe, Co and Ni on silica came out about 1 J/m² too low. So the least change is supported only for a change of metal. A single contact angle, fitted to all pairs, does better, at 0.60. Pairs that reacted in the laboratory were left out, though some are allowed here, such as Ti on MgO. The angle was not scored, and the height and the barrier are unchecked. Three pairs that were found later, on Y₂O₃ and BaTiO₃, were missed by 0.4 to 0.6 J/m², and leave those figures nearly as they are. Only 16 of the listed crystals were compared, so the rest are unchecked, as are films of Sb, Bi and compounds.", "properties": {"work of adhesion": {"bar": "missed, with an error in a change of 0.73 J/m² where at most 0.45 was allowed, and 73% of signs right where 80% were needed", "least_change_taken_as_resolved": "0.8 J/m²"}}, "failed": {"a work of adhesion's change between two substrates": "an error in a change of 0.68 J/m², against a bar of 0.45 and 0.60 for predicting no change"}}, "known_limit": "The work to part is the strained film's, while the metal's surface energy is the unstrained one. The contact angle, the cap on the work of adhesion and any interface energy therefore mix the two, and may be biased where the strain changes the film's area by over 5%, as it does in this cell. The size of that bias wasn't calculated.", "warnings": ["A barrier below about 1 eV may be no barrier at all, since r²SCAN's Fermi level stops near its own conduction edge, which lies up to 0.8 eV below HSE06's.", "There is no Hubbard U, and no spin unless the metal is a magnet, so electrons that pass to the oxide's cations are poorly described."], "work_of_adhesion_J_per_m2": 0.75, "work_to_part_J_per_m2": 0.75, "work_to_part_before_sides_relax_J_per_m2": 0.83, "work_to_part_by_PET_MAD_J_per_m2": 0.49, "given_back_as_sides_relax_J_per_m2": {"film": 0.01, "ceramic": 0.07}, "contact_angle_degrees": 113, "metal_surface_energy_J_per_m2": 1.24, "ceramic_surface_energy_mean_of_both_faces_J_per_m2": 1.44, "first_layer_above_highest_ceramic_atom_angstrom": 2.17, "first_layer_to_nearest_ceramic_atom": {"Ag–O": {"least_angstrom": 2.32, "mean_angstrom": 2.67, "film_atoms": 13, "film_atoms_near_the_least": 8, "near_means_within_angstrom": 0.35}, "Ag–Ti": {"least_angstrom": 3.1, "mean_angstrom": 3.37, "film_atoms": 13, "film_atoms_near_the_least": 9, "near_means_within_angstrom": 0.35}}, "in_the_top_angstrom_of_a_cell_of_the_bare_face": "2 O and 2 Ti", "area_angstrom2": 99.9, "film_principal_strains": [0.0494, 0.0187], "angle_as_laid_between_film_shortest_in_plane_bond_and_face_shortest_repeat_degrees": 16.6, "k_mesh": [3, 3, 1], "electron_barrier_with_HSE06_edges_eV": 0.43, "ceramic_HSE06_gap_on_its_mesh_eV": 3.39, "barrier_range_over_the_middle_atoms_eV": 0.44, "barrier_definition": "The bulk's HSE06 conduction edge, lined up on the electrostatic potential at the slab's middle atoms, less the slab's r²SCAN+rVV10 Fermi level. The range is the span of those atoms' line-ups. That span is between single sites of a thin, relaxed slab, and isn't the mean's error. In 173 test designs the innermost atoms alone moved the mean by at most about 0.25 eV.", "bulk_HSE06_and_r2SCAN_edges_seconds_on_16_CPUs": 7, "structure_relaxed_by_PET_MAD": {"cell_angstrom": [[-5.452, 9.167, 0.0], [-5.452, -9.167, 0.0], [0.0, 0.0, 29.162]], "elements": ["O", "O", "O", "O", "O", "O", "O", "O", "Ti", "Ti", "Ti", "Ti", "Ti", "Ti", "Ti", "Ti", "O", "O", "O", "O", "O", "O", "O", "O", "O", "O", "O", "O", "O", "O", "O", "O", "Ti", "Ti", "Ti", "Ti", "Ti", "Ti", "Ti", "Ti", "O", "O", "O", "O", "O", "O", "O", "O", "O", "O", "O", "O", "O", "O", "O", "O", "Ti", "Ti", "Ti", "Ti", "Ti", "Ti", "Ti", "Ti", "O", "O", "O", "O", "O", "O", "O", "O", "O", "O", "O", "O", "O", "O", "O", "O", "Ti", "Ti", "Ti", "Ti", "Ti", "Ti", "Ti", "Ti", "O", "O", "O", "O", "O", "O", "O", "O", "Ag", "Ag", "Ag", "Ag", "Ag", "Ag", "Ag", "Ag", "Ag", "Ag", "Ag", "Ag", "Ag", "Ag", "Ag", "Ag", "Ag", "Ag", "Ag", "Ag", "Ag", "Ag", "Ag", "Ag", "Ag", "Ag", "Ag", "Ag", "Ag", "Ag", "Ag", "Ag", "Ag", "Ag", "Ag", "Ag", "Ag", "Ag", "Ag", "Ag", "Ag", "Ag", "Ag", "Ag", "Ag", "Ag", "Ag", "Ag", "Ag", "Ag", "Ag", "Ag"], "positions_angstrom": [[-9.826, -1.323, 5.5], [-4.374, 3.26, 5.5], [-4.374, -5.907, 5.5], [-4.374, -1.323, 5.5], [-7.1, -0.968, 5.5], [-7.1, -5.552, 5.5], [-7.1, 3.615, 5.5], [-1.648, -0.968, 5.5], [-3.099, 4.341, 6.308], [-3.099, -0.242, 6.308], [-8.551, -0.242, 6.308], [-3.099, -4.825, 6.308], [-5.825, -2.05, 6.308], [-5.825, -6.633, 6.308], [-5.825, 2.534, 6.308], [-5.825, 7.117, 6.308], [-7.477, -3.198, 6.947], [-2.025, 1.386, 6.947], [-7.477, 1.386, 6.947], [-2.025, -3.198, 6.947], [-4.751, 5.489, 6.947], [-4.751, 0.906, 6.947], [-10.203, 0.906, 6.947], [-4.751, -3.677, 6.947], [-5.959, -1.374, 7.987], [-5.959, -5.957, 7.987], [-5.959, 3.21, 7.987], [-5.959, 7.793, 7.987], [-8.685, -0.918, 7.987], [-3.234, 3.666, 7.987], [-8.685, 3.666, 7.987], [-3.234, -0.918, 7.987], [-4.836, 4.74, 8.648], [-4.836, 0.157, 8.648], [-10.287, 0.157, 8.648], [-4.836, -4.426, 8.648], [-7.561, -2.449, 8.649], [-2.11, 2.135, 8.649], [-7.561, 2.135, 8.649], [-2.11, -2.449, 8.649], [-3.622, 5.978, 9.462], [-3.622, 1.395, 9.462], [-9.074, 1.395, 9.462], [-3.622, -3.189, 9.462], [-6.348, -3.686, 9.462], [-0.896, 0.897, 9.462], [-6.348, 0.897, 9.462], [-6.348, 5.48, 9.462], [-7.546, -1.401, 10.462], [-2.09, 3.18, 10.462], [-7.545, 3.18, 10.458], [-2.093, -1.402, 10.462], [-10.272, -0.889, 10.456], [-4.82, 3.692, 10.46], [-4.819, -5.474, 10.461], [-4.816, -0.889, 10.459], [-6.338, -4.733, 11.23], [-0.89, -0.145, 11.22], [-6.34, -0.149, 11.22], [-6.34, 4.432, 11.228], [-9.07, -2.141, 11.223], [-3.612, 2.442, 11.224], [-9.065, 2.436, 11.214], [-3.614, -2.142, 11.224], [-5.222, 5.957, 11.925], [-5.211, 1.374, 11.929], [-5.212, -7.796, 11.928], [-5.218, -3.205, 11.924], [-7.947, -3.67, 11.92], [-2.486, 0.917, 11.934], [-7.938, 0.919, 11.928], [-2.497, -3.673, 11.924], [-9.165, -1.392, 12.976], [-3.716, 3.2, 12.976], [-3.71, -5.978, 12.977], [-3.71, -1.395, 12.986], [-6.432, -0.898, 12.972], [-6.439, -5.478, 12.986], [-6.444, 3.673, 12.979], [-0.982, -0.908, 12.973], [-8.104, -4.372, 13.566], [-2.623, 0.194, 13.578], [-8.086, 0.191, 13.568], [-2.663, -4.391, 13.566], [-5.386, 6.672, 13.57], [-5.362, 2.091, 13.57], [-5.351, -7.073, 13.571], [-5.369, -2.49, 13.57], [-6.834, -3.225, 14.428], [-1.322, 1.32, 14.44], [-6.784, 1.31, 14.457], [-6.833, 5.9, 14.431], [-4.102, 5.548, 14.433], [-4.05, 0.98, 14.434], [-9.505, 0.959, 14.45], [-4.115, -3.64, 14.447], [-16.197, 3.235, 16.774], [-14.18, 1.096, 16.707], [-12.038, -1.032, 16.723], [-15.313, 6.029, 16.725], [-17.098, 0.349, 16.648], [-14.932, -1.722, 16.706], [-18.24, 5.316, 16.719], [-17.884, -2.423, 16.666], [-15.77, -4.609, 16.628], [-19.134, 2.522, 16.642], [-13.266, 3.867, 16.785], [-16.681, -7.364, 16.732], [-20.062, -0.341, 16.692], [-16.643, 4.888, 19.028], [-14.557, 2.735, 19.031], [-12.494, 0.64, 18.998], [-15.818, 7.688, 18.992], [-17.514, 2.032, 18.985], [-15.434, -0.071, 18.978], [-13.314, -2.189, 19.01], [-18.339, -0.778, 18.946], [-16.241, -2.9, 18.967], [-14.122, -4.995, 18.956], [-19.155, -3.581, 19.017], [-17.023, -5.693, 18.998], [-20.428, 1.351, 18.981], [-17.098, 6.538, 21.309], [-15.001, 4.423, 21.309], [-12.904, 2.307, 21.309], [-10.808, 0.192, 21.309], [-17.937, 3.718, 21.309], [-15.84, 1.602, 21.309], [-13.743, -0.513, 21.309], [-18.775, 0.897, 21.309], [-16.679, -1.218, 21.309], [-14.582, -3.334, 21.309], [-19.614, -1.924, 21.309], [-17.517, -4.039, 21.309], [-15.42, -6.154, 21.309], [-16.259, 3.248, 23.662], [-14.162, 1.132, 23.662], [-12.066, -0.983, 23.662], [-15.42, 6.068, 23.662], [-17.098, 0.427, 23.662], [-15.001, -1.688, 23.662], [-18.356, 5.363, 23.662], [-17.937, -2.394, 23.662], [-15.84, -4.509, 23.662], [-19.195, 2.542, 23.662], [-13.324, 3.953, 23.662], [-16.678, -7.33, 23.662], [-20.033, -0.278, 23.662]]}, "structure_relaxed_by_DFT": {"cell_angstrom": [[-5.452, 9.167, 0.0], [-5.452, -9.167, 0.0], [0.0, 0.0, 29.162]], "elements": ["O", "O", "O", "O", "O", "O", "O", "O", "Ti", "Ti", "Ti", "Ti", "Ti", "Ti", "Ti", "Ti", "O", "O", "O", "O", "O", "O", "O", "O", "O", "O", "O", "O", "O", "O", "O", "O", "Ti", "Ti", "Ti", "Ti", "Ti", "Ti", "Ti", "Ti", "O", "O", "O", "O", "O", "O", "O", "O", "O", "O", "O", "O", "O", "O", "O", "O", "Ti", "Ti", "Ti", "Ti", "Ti", "Ti", "Ti", "Ti", "O", "O", "O", "O", "O", "O", "O", "O", "O", "O", "O", "O", "O", "O", "O", "O", "Ti", "Ti", "Ti", "Ti", "Ti", "Ti", "Ti", "Ti", "O", "O", "O", "O", "O", "O", "O", "O", "Ag", "Ag", "Ag", "Ag", "Ag", "Ag", "Ag", "Ag", "Ag", "Ag", "Ag", "Ag", "Ag", "Ag", "Ag", "Ag", "Ag", "Ag", "Ag", "Ag", "Ag", "Ag", "Ag", "Ag", "Ag", "Ag", "Ag", "Ag", "Ag", "Ag", "Ag", "Ag", "Ag", "Ag", "Ag", "Ag", "Ag", "Ag", "Ag", "Ag", "Ag", "Ag", "Ag", "Ag", "Ag", "Ag", "Ag", "Ag", "Ag", "Ag", "Ag", "Ag"], "positions_angstrom": [[-9.826, -1.323, 5.5], [-4.374, 3.26, 5.5], [-4.374, -5.907, 5.5], [-4.374, -1.323, 5.5], [-7.1, -0.968, 5.5], [-7.1, -5.552, 5.5], [-7.1, 3.615, 5.5], [-1.648, -0.968, 5.5], [-3.099, 4.341, 6.308], [-3.099, -0.242, 6.308], [-8.551, -0.242, 6.308], [-3.099, -4.825, 6.308], [-5.825, -2.05, 6.308], [-5.825, -6.633, 6.308], [-5.825, 2.534, 6.308], [-5.825, 7.117, 6.308], [-7.477, -3.198, 6.947], [-2.025, 1.386, 6.947], [-7.477, 1.386, 6.947], [-2.025, -3.198, 6.947], [-4.751, 5.489, 6.947], [-4.751, 0.906, 6.947], [-10.203, 0.906, 6.947], [-4.751, -3.677, 6.947], [-5.959, -1.374, 7.987], [-5.959, -5.957, 7.987], [-5.959, 3.21, 7.987], [-5.959, 7.793, 7.987], [-8.685, -0.918, 7.987], [-3.234, 3.666, 7.987], [-8.685, 3.666, 7.987], [-3.234, -0.918, 7.987], [-4.836, 4.74, 8.648], [-4.836, 0.157, 8.648], [-10.287, 0.157, 8.648], [-4.836, -4.426, 8.648], [-7.561, -2.449, 8.649], [-2.11, 2.135, 8.649], [-7.561, 2.135, 8.649], [-2.11, -2.449, 8.649], [-3.622, 5.978, 9.462], [-3.622, 1.395, 9.462], [-9.074, 1.395, 9.462], [-3.622, -3.189, 9.462], [-6.348, -3.686, 9.462], [-0.896, 0.897, 9.462], [-6.348, 0.897, 9.462], [-6.348, 5.48, 9.462], [-7.541, -1.405, 10.425], [-2.087, 3.174, 10.426], [-7.539, 3.174, 10.422], [-2.09, -1.407, 10.424], [-10.265, -0.885, 10.422], [-4.815, 3.696, 10.424], [-4.815, -5.47, 10.426], [-4.812, -0.884, 10.426], [-6.355, -4.723, 11.23], [-0.902, -0.137, 11.217], [-6.347, -0.137, 11.219], [-6.351, 4.441, 11.23], [-9.078, -2.153, 11.223], [-3.626, 2.428, 11.226], [-9.078, 2.43, 11.216], [-3.625, -2.157, 11.228], [-5.214, 5.964, 11.908], [-5.209, 1.386, 11.916], [-5.204, -7.788, 11.917], [-5.21, -3.2, 11.915], [-7.937, -3.678, 11.911], [-2.48, 0.908, 11.919], [-7.932, 0.913, 11.917], [-2.49, -3.681, 11.908], [-9.142, -1.384, 12.944], [-3.691, 3.208, 12.94], [-3.69, -5.965, 12.942], [-3.682, -1.39, 12.951], [-6.411, -0.909, 12.937], [-6.414, -5.492, 12.953], [-6.423, 3.67, 12.95], [-0.957, -0.917, 12.932], [-8.107, -4.402, 13.581], [-2.623, 0.167, 13.583], [-8.089, 0.17, 13.572], [-2.668, -4.4, 13.578], [-5.387, 6.691, 13.574], [-5.367, 2.117, 13.584], [-5.354, -7.051, 13.578], [-5.376, -2.469, 13.581], [-6.82, -3.233, 14.394], [-1.296, 1.298, 14.404], [-6.762, 1.291, 14.417], [-6.826, 5.914, 14.39], [-4.093, 5.551, 14.39], [-4.033, 0.983, 14.383], [-9.48, 0.975, 14.426], [-4.1, -3.628, 14.424], [-16.2, 3.235, 16.65], [-14.203, 1.1, 16.622], [-12.071, -1.027, 16.602], [-15.334, 6.055, 16.63], [-17.116, 0.35, 16.558], [-14.955, -1.721, 16.583], [-18.25, 5.304, 16.618], [-17.897, -2.401, 16.574], [-15.798, -4.622, 16.531], [-19.145, 2.544, 16.54], [-13.29, 3.883, 16.655], [-16.722, -7.355, 16.632], [-20.087, -0.322, 16.569], [-16.65, 4.898, 18.894], [-14.573, 2.746, 18.896], [-12.504, 0.643, 18.874], [-15.838, 7.705, 18.858], [-17.525, 2.042, 18.854], [-15.45, -0.065, 18.858], [-13.33, -2.185, 18.87], [-18.369, -0.759, 18.83], [-16.247, -2.895, 18.838], [-14.137, -4.984, 18.837], [-19.163, -3.578, 18.883], [-17.052, -5.683, 18.87], [-20.443, 1.361, 18.846], [-17.102, 6.545, 21.144], [-15.005, 4.429, 21.144], [-12.908, 2.314, 21.144], [-10.811, 0.198, 21.144], [-17.94, 3.724, 21.144], [-15.844, 1.609, 21.144], [-13.747, -0.507, 21.144], [-18.779, 0.904, 21.144], [-16.682, -1.212, 21.144], [-14.586, -3.327, 21.144], [-19.618, -1.917, 21.144], [-17.521, -4.032, 21.144], [-15.424, -6.148, 21.144], [-16.263, 3.254, 23.497], [-14.166, 1.139, 23.497], [-12.069, -0.977, 23.497], [-15.424, 6.075, 23.497], [-17.102, 0.434, 23.497], [-15.005, -1.682, 23.497], [-18.36, 5.37, 23.497], [-17.94, -2.387, 23.497], [-15.844, -4.502, 23.497], [-19.198, 2.549, 23.497], [-13.328, 3.959, 23.497], [-16.682, -7.323, 23.497], [-20.037, -0.272, 23.497]]}, "run_times": ["search of a film's placings with PET-MAD (148 atoms): 77 s on 16 vCPUs (Intel Xeon).", "r²SCAN+rVV10 relaxation of a slab, 5 runs (52 to 148 atoms): 69 to 621 s each on 16 vCPUs (AMD EPYC).", "r²SCAN+rVV10 levels of a slab (148 atoms): 112 s on 16 vCPUs (AMD EPYC)."]}